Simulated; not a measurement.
{"property": "XPS core-level shifts at a defect", "host": "hexagonal La₂O₃", "formula": "La2O3", "space_group": "P-3m1", "defect": "F on a site of O next to Zr on a site of La", "symbol": "F_O–Zr_La(+2)", "charge": 2, "series": ["Core-level shifts of F in hexagonal La₂O₃", "Core-level shifts of Zr in hexagonal La₂O₃", "Core-level shifts of the host's atoms around a guest on a site of O next to Zr on a site of La in hexagonal La₂O₃"], "method": "Every value is calculated by DFT, and not measured, in the plane-wave PAW program VASP 6.6.1. The cell has 120 sites, on a lattice from r²SCAN in our DFT code, with one mean-value k-point, a cutoff of 410 eV and the PAW files F, La, O and Zr_sv. The start is the lowest state of this charge in an earlier search of many sites, shapes and spins, in r²SCAN and HSE06. Its relaxation is in the meta-GGA r²SCAN, as a closed shell. That state's bonds, charges and core levels are used to choose at most three atoms, within 5.5 Å of the defect. On that structure, r²SCAN, the screened hybrid HSE06 and the GGA PBEsol give each one's binding energy as the difference of two total energies (ΔSCF), without and with a whole core hole. Its electron leaves the cell, the valence electrons relax, and the atoms and the other core electrons are held. The hole has no spin, and there is no spin–orbit coupling. Such an energy holds a constant of the PAW file, so only its shift is given, from a reference in the same supercell. Our own code aligns each cell with the perfect one by its far atoms' core levels, and takes out the potential of a charged defect's images, as Kumagai and Oba's point charges (Phys. Rev. B 89, 195205) in the crystal's calculated static permittivity. Bader charges are from critic2, with the smooth valence density summed in the whole density's basins, so they can differ from all-electron ones. The warm-ups start from neutral atoms' density, which in a charged cell draws a harmless warning from VASP's mixer (BRMIX).", "definitions": "A positive shift is to a higher binding energy. It's that between two peaks of one sample, with one Fermi level, in the limit of few defects. A defect that moves the Fermi level also moves all the peaks together, which isn't counted. A charged defect's own potential is counted, with no screening by free carriers or by a nearby defect of the other sign. The initial-state part is from the Kohn–Sham core level in the ground state, and the screening part is the rest, which is negative where the electrons screen the hole better than at the reference. The final state is the one that an SCF with a closed shell reached, and there are no satellites, widths or intensities. Few atoms lie beside a dilute defect, so a shift doesn't show that its peak could be seen. A small v is a vacancy.", "lab_check": "This method missed its lab check, whose mark was a mean miss of 25%. On 36 shifts of a host's atom with one or two known bonds changed, r²SCAN's mean miss was 0.63 eV, or 56% of the measured shifts' mean size (59% in HSE06 and 52% in PBEsol). Of the 34 that were measured at 0.3 eV or more, it gave 33 the right sign and 1 almost no shift, but it gave the smaller shift of Si–H in silicon the wrong sign. All are lines of O, C, Si, Ge or As, so no metal's line was checked, and none was measured at a lone defect in a bulk crystal. They are of the same bond at a surface, at an interface or in a film, where its strain, screening and charge differ. Our shift was too large in 13 of the 14 where our defect was charged (mostly O–H), and too small in 15 of the 22 where it was neutral. On 6 shifts between two forms of a guest, mostly in heavily doped or implanted samples, r²SCAN's mean miss was 2.55 eV (89%), with every sign right. Most of that miss is from two shifts in SiO₂ between forms of opposite charge, which it made about 2.5 times too large.", "known_error": "In our tests in r²SCAN, a cell about twice as large moved 35 shifts at 16 charged defects by a mean 0.02 eV (1.5% of their mean size) and at most 0.08, and 12 shifts at 6 neutral ones by a mean 0.04 eV (6%) and at most 0.15, at a deep defect in silicon. A cutoff of 600 eV with harder PAW files for the light elements moved 20 shifts by a mean 0.01 eV (0.7%). Like atoms' core levels in the perfect cells differ by up to 0.04 eV, and mostly by under 0.01, so a shift of under 0.1 eV means little. Searching 61 defects again, with three times the random moves, found a lower state at 7 of their 183 stable charges (4%).", "notes": ["A list of an atom's neighbours stops at twelve or fourteen, and may skip mere contacts, so more atoms can lie within its range of lengths."], "lines": [{"line": "F 1s", "atom": "F1", "which": "the defect's own F", "neighbours_in_r²SCAN": "5 La at 2.65 to 2.89 Å, 6 O at 2.96 to 3.18 Å and 1 Zr at 3.19 Å", "Bader_charge_in_r²SCAN_e": -0.86, "against": "the line of F_O(+1) in the same crystal", "shift_eV": {"r²SCAN": -0.13, "HSE06": -0.13, "PBEsol": -0.11}, "agreement_between_methods": "The three methods agree on the sign. They span 0.02 eV, or 16% of their mean size.", "parts_in_r²SCAN_eV": {"initial_state": -0.12, "screening": -0.01}, "alignment_and_images_included_in_r²SCAN_eV": 0.04, "reference_sites_in_r²SCAN": [{"neighbours": "6 La at 2.81 to 2.82 Å and 6 O at 3.08 Å", "Bader_charge_e": -0.86}]}, {"line": "Zr 3d", "atom": "Zr2", "which": "the defect's own Zr", "neighbours_in_r²SCAN": "5 O at 2.04 to 2.17 Å", "Bader_charge_in_r²SCAN_e": 2.54, "against": "the line of Zr_La(+1) in the same crystal", "shift_eV": {"r²SCAN": 0.02, "HSE06": 0.03, "PBEsol": 0.03}, "agreement_between_methods": "The three methods agree that it's within 0.1 eV of zero. They span 0.01 eV.", "parts_in_r²SCAN_eV": {"initial_state": -0.07, "screening": 0.09}, "alignment_and_images_included_in_r²SCAN_eV": 0.12, "reference_sites_in_r²SCAN": [{"neighbours": "6 O at 2.06 to 2.24 Å", "Bader_charge_e": 2.58}]}, {"line": "O 1s", "atom": "O7", "which": "the O whose bonds the defect changes most, or one of several such, which is on or near a site of its own, 2.2 Å from the nearest part of the defect", "neighbours_in_r²SCAN": "1 Zr at 2.17 Å, 4 La at 2.70 to 2.88 Å and 2 O at 2.76 to 2.80 Å", "Bader_charge_in_r²SCAN_e": -1.42, "against": "the line of O on the same kind of site in the perfect crystal", "shift_eV": {"r²SCAN": 0.52, "HSE06": 0.55, "PBEsol": 0.47}, "shift_from_the_mean_line_of_all_its_sites_eV": {"r²SCAN": 0.26, "HSE06": 0.28, "PBEsol": 0.21}, "agreement_between_methods": "The three methods agree on the sign. They span 0.08 eV, or 16% of their mean size.", "parts_in_r²SCAN_eV": {"initial_state": 0.45, "screening": 0.07}, "alignment_and_images_included_in_r²SCAN_eV": 0.16, "reference_sites_in_r²SCAN": [{"is_this_atom's": true, "share": 0.33, "neighbours": "6 La at 2.73 Å", "Bader_charge_e": -1.44, "shift_from_the_mean_eV": -0.26}, {"share": 0.67, "neighbours": "4 La at 2.37 to 2.45 Å", "Bader_charge_e": -1.36, "shift_from_the_mean_eV": 0.13}]}], "structure_in_r²SCAN": {"shape": "One F lies on a 6-fold site of O, with 5 La at 2.65 to 2.89 Å, 6 O at 2.96 to 3.18 Å and 1 Zr at 3.19 Å. One Zr lies 0.37 Å from a 7-fold site of La, with 5 O at 2.04 to 2.17 Å. Those two atoms are 3.19 Å apart. The site of O that holds F is of kind 1 of 2, which has 6 La at 2.73 Å in the perfect crystal.", "largest_force_eV_per_Å": 0.03, "triplet_above_the_closed_shell_at_this_structure_and_k_point_eV": 4.29, "nearest_and_most_shifted_atoms": {"columns": "atom, x, y and z (Å from the defect's middle), Bader charge (e), and initial-state shift (eV; F 1s, La 3d, O 1s and Zr 3d) from its own site in the perfect crystal, or for one of the defect's own atoms from its reference", "rows": ["F1 -1.126 0.609 -0.953 -0.86 -0.12", "Zr2 1.126 -0.609 0.953 +2.54 -0.07", "O3 -0.686 -1.553 1.013 -1.36 +0.63", "O4 2.748 -1.797 1.346 -1.35 +0.57", "O5 0.848 1.399 1.330 -1.35 +0.58", "O6 1.023 -0.657 3.043 -1.35 +0.58", "O7 2.417 0.187 -0.595 -1.42 +0.45", "La8 -3.072 1.655 -2.424 +2.10 +0.17", "La9 0.943 1.581 -2.386 +2.12 +0.27", "La10 -1.042 2.804 0.683 +2.11 +0.31", "La11 -3.000 -0.695 0.621 +2.11 +0.39", "La12 -1.021 -1.883 -2.406 +2.10 +0.26", "O13 -1.032 2.701 -3.039 -1.36 +0.19", "O14 -2.939 -0.639 -3.025 -1.36 +0.18", "O15 -2.965 1.573 1.276 -1.36 +0.22", "O16 0.872 -0.673 -3.063 -1.36 +0.17", "La17 4.844 -0.748 0.640 +2.09 +0.37", "La18 2.840 2.695 0.651 +2.09 +0.40"]}, "references": {"F_O(+1)": "One F lies on a 6-fold site of O, with 6 La at 2.81 to 2.82 Å and 6 O at 3.08 Å. The site of O that holds F is of kind 1 of 2, which has 6 La at 2.73 Å in the perfect crystal.", "Zr_La(+1)": "One Zr lies on a 7-fold site of La, with 6 O at 2.06 to 2.24 Å."}, "primitive_cell_Å": ["3.9352 0.0000 0.0000", "-1.9676 3.4080 0.0000", "0.0000 0.0000 6.1270"], "supercell_matrix": [[2, 4, 0], [2, -2, 0], [-1, -2, -2]], "nearest_image_Å": 13.6}, "run_times": ["r²SCAN relaxation in VASP, with core levels and a triplet's single point, 3 runs (120 atoms): 2,659 to 4,998 s each on 16 vCPUs (AMD EPYC).", "r²SCAN relaxation of the perfect cell in VASP, with core levels (120 atoms): 1,021 s on 16 vCPUs (AMD EPYC).", "r²SCAN single point in VASP, and its Bader charges in critic2, 4 runs (120 atoms): 481 to 2,693 s each on 16 vCPUs (AMD EPYC).", "r²SCAN single points without a core hole and with each, in VASP, from a semilocal warm-up, 4 runs (120 atoms): 2,306 to 3,033 s each on 16 vCPUs (AMD EPYC, Intel Xeon).", "HSE06 single point without a core hole, in VASP, from a semilocal warm-up, 4 runs (120 atoms): 1,098 to 1,659 s each on 16 vCPUs (AMD EPYC, Intel Xeon).", "HSE06 single point with a core hole, in VASP, from a semilocal warm-up, 7 runs (120 atoms): 1,027 to 2,152 s each on 16 vCPUs (AMD EPYC, Intel Xeon).", "PBEsol single points without a core hole and with each, in VASP, from a semilocal warm-up, 4 runs (120 atoms): 351 to 1,007 s each on 16 vCPUs (AMD EPYC, Intel Xeon).", "PBEsol single point without a core hole, in VASP, from a semilocal warm-up (120 atoms): 292 s on 16 vCPUs (AMD EPYC)."]}